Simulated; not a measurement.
{"formula": "ErSI", "space_group": "Pmmn", "property": "relaxed structure and formation energy", "method": {"name": "r²SCAN+rVV10", "program": "our DFT code", "known_error": "On layered crystals in our tests, it missed measured formation enthalpies by 0.08 eV per atom and volumes by 1.9% on average. Its competing phases and elements may have used any of our builds. Put on one zero, their energies agreed within 0.13 meV per atom in nine of ten, but about one magnetic run in fifty ended in another state."}, "notes": ["A learned potential took the relaxation's first steps, and DFT finished it. No distortion of lower symmetry was looked for, except any that an order of spins or orbitals brings, so the crystal may be unstable against one.", "The values with spin–orbit coupling rest on a further run, with no atom moved. All the others leave it out. In our tests on six compounds, our DFT code and VASP differed by 0.01 eV per atom on average in the coupling's effect on the formation energy.", "The hull is built from a list of measured and predicted phases of these elements, in the same method. Most of those were relaxed by a learned potential and then loosely by DFT, which in a few left the potential's cell as it was.", "Er is calculated as trivalent, with its 4f electrons held in the core, so their moment and levels are left out. Its PAW file is pslibrary's, regenerated with an added f projector that was set by agreement with VASP.", "Holding 4f in the core leaves false steps in formation energy from one lanthanide to the next. The energy above the hull mostly cancels these steps. A frozen 4f shell overstates the lanthanides' contraction. In our r²SCAN tests against measured cells, insulators' volumes were typically 2% too large with Pr or Nd and 1 to 2% too small with Dy to Tm, against 0.5% too large with Y, La or Lu.", "The gap in r²SCAN+rVV10 is usually too narrow, but the 4f levels that are left out, above all Pr's and Tb's, can really lie inside a wide gap, and make the real one narrower still.", "With spin–orbit coupling a gap in r²SCAN+rVV10 is usually too narrow, so it needn't be nearer the real one than the gap without.", "Its values with spin–orbit coupling are our DFT code's without it, plus the changes that VASP finds in r²SCAN, since our DFT code can't add it with our PAW files that hold 4f electrons in the core."], "caution": "Some of these results are doubtful; see the notes after them.", "structure": {"origin_choice": 2, "cell": {"a": 4.11, "b": 5.286, "c": 9.118}, "sites": [["Er", "2a", 0.25, 0.25, 0.12], ["S", "2b", 0.25, 0.75, 0.073], ["I", "2b", 0.25, 0.75, 0.6405]], "relaxed_in": "r²SCAN+rVV10", "before_relaxation": {"source": "a calculated one, made by putting other elements into a structure from the Materials Project or the Crystallography Open Database and relaxing it with the learned potential PET-OMat", "space_group": "Pmmn", "origin_choice": 2, "cell": {"a": 4.15, "b": 5.309, "c": 10.28}, "sites": [["Er", "2a", 0.25, 0.25, 0.1093], ["S", "2b", 0.25, 0.75, 0.0616], ["I", "2b", 0.25, 0.75, 0.6762]]}}, "values": {"formation_energy_eV_per_atom": -2.074, "energy_above_hull_meV_per_atom": 0, "band_gap_eV": 2.92, "gap_is_direct": true, "least_direct_gap_eV": 2.92, "density_g_per_cm3": 5.47, "volume_Å3_per_atom": 33.01, "magnetic_order_without_4f_moments": "none", "formation_energy_with_spin_orbit_eV_per_atom": -2.059, "band_gap_with_spin_orbit_eV": 2.73, "least_direct_gap_with_spin_orbit_eV": 2.73, "dimensions_of_bonding": 2, "is_polar": false, "nearest_neighbours_Å": {"Er–S": 2.68, "Er–I": 3.0}, "neighbours": {"Er": "4 S (2 at 2.68 and 2 at 2.71 Å) and 2 I at 3.00 Å [ErS₄I₂ octahedron, angles 84 to 99°]", "S": "4 Er (2 at 2.68 and 2 at 2.71 Å)", "I": "2 Er at 3.00 Å (87° apart)"}, "shortest_distances_of_other_pairs_Å": {"Er–Er": 4.0}, "lowest_mixture_of_other_formulas": [{"formula": "Er2S3", "space_group": "Pnma", "share_of_atoms": 0.556, "formation_energy_eV_per_atom": -2.423, "structure_is_from": "the Materials Project"}, {"formula": "ErI3", "space_group": "R-3", "share_of_atoms": 0.444, "formation_energy_eV_per_atom": -1.603, "structure_is_by_analogy": true}], "energy_above_that_mixture_meV_per_atom": -15}, "measured": ["Measured on ErSI (hexagonal): density 5.39 g/cm³ (X-ray density)."], "notes_on_the_results": {"notes": ["Through its 4 S and 2 I, Er shares edges with 6 Er, and corners with 2 Er (Er–S–Er 162°).", "The strongest bonds, judged by their lengths, form layers, and the shortest contact between those is I–I at 4.22 Å.", "The formation energy is relative to hcp Er (taken without spin, though weak 5d moments would lower that metal by about 20 meV per atom in r²SCAN with 4f frozen), orthorhombic S₈ and solid I₂.", "Learned potentials relaxed some other structures of this formula and put them higher, and DFT didn't calculate them, so one may still be lower.", "No moments survive from a start with parallel spins.", "The band gap is direct, at Γ.", "In VASP's r²SCAN, the gap with spin–orbit coupling is 2.77 eV, against 2.97 eV without it. Its band edges weren't searched for again with spin–orbit coupling, so its gap with that may be too wide."]}, "run_times": {"relaxation_and_ground_state": ["Our DFT code, r²SCAN+rVV10 single point (6 atoms, 48 k-points, spin-polarised): 17 s on 4 vCPUs (Intel Xeon).", "Our DFT code, r²SCAN+rVV10 relaxation, 2 runs (6 atoms, 48 k-points): 13 s (2 steps) and 30 s (8 steps) on 4 vCPUs (Intel Xeon).", "Our DFT code, r²SCAN+rVV10 relaxation (6 atoms, 180 k-points, 2 steps): 9 s on 16 vCPUs (Intel Xeon).", "Our DFT code, r²SCAN+rVV10 single point with band energies, 2 runs (6 atoms, 48 k-points): 10 s (bands at 16 k-points) and 14 s (bands at 80 k-points) on 4 vCPUs (Intel Xeon)."]}}